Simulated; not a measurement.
{"formula": "Zr5Co4Ru", "space_group": "P4/mmm", "property": "Mössbauer parameters", "of": {"nucleus": "99Ru"}, "method": {"name": "r²SCAN", "program": "dft", "known_error": "In our tests its isomer shifts missed 11 measured ones by 0.06 mm/s on average, of a range of 1.9."}, "notes": ["The parameters are for atoms at rest. Velocities are for the γ ray of 89.4 keV. The coupling is eQVzz, for the excited level's tabulated quadrupole moment Q of +231 mb (Stone, IAEA, INDC(NDS)-0833, 2021).", "The hyperfine field rests on the calculated magnetic order, leaves out its orbital and dipolar parts, which can be as large, and isn't given as a value. In our tests on two oxides, with parallel spins, it was 0.9 and 2.9 times the measured one.", "The isomer shift is against Ru metal, from the density at the nucleus by a straight line that is fitted to the measured shifts of 11 sites. Four of those are complex ions, which we calculated in salts of our own choice. We haven't compared this nucleus's calculated couplings with measured ones.", "The gradients are those of the magnetic state, whose order, uneven filling of the orbitals or slight distortion can give a site a gradient or an asymmetry that the structure's symmetry forbids.", "The remaining notes are on the crystal's structure and ground state.", "r²SCAN puts the magnetic metals Cr, Fe and Co too low in energy beside many of their compounds, so one that has been made can seem unstable, most of all where that element is among its competing phases.", "r²SCAN can give a metal moments that are too large, or that the real one lacks, and can choose the wrong order."], "caution": "Some of these results are doubtful; see the notes after them.", "structure": {"cell": {"a": 3.22, "c": 16.101}, "sites": [["Zr", "1a", 0, 0, 0], ["Zr", "2g", 0, 0, 0.199], ["Zr", "2g", 0, 0, 0.3977], ["Co", "2h", 0.5, 0.5, 0.0991], ["Co", "2h", 0.5, 0.5, 0.2987], ["Ru", "1d", 0.5, 0.5, 0.5]], "relaxed_in": "r²SCAN", "starting_structure": "a calculated one from the Alexandria database"}, "values": {"sites": {"Ru": {"isomer_shift_mm_per_s": 0.01, "quadrupole_coupling_mm_per_s": 0.04, "Vzz_1e21_V_per_m2": 0.54, "asymmetry": 0, "Vzz_axis": "along c", "contact_hyperfine_field_T": null}}}, "ground_state": {"method": "r²SCAN", "program": "dft", "energy_above_hull_meV_per_atom": 4, "magnetic_order": "ferromagnetic"}, "notes_on_the_results": {"notes": ["At Ru, a coarser mesh of k-points changes the quadrupole coupling by 0.01 mm/s.", "At Ru the calculation gives a contact hyperfine field of +2.8 T, counted as positive along the crystal's net spin moment.", "By Löwdin's projections, Ru's d orbitals hold 7.43 electrons, and dxy + dx²−y² − (dxz + dyz)/2 − dz² is +0.01, with z along the axis of Vzz. These counts move charge from anions to cations, so they compare only between sites with like neighbours, and to about 0.03 electron. A positive imbalance makes Vzz more positive, but uneven p orbitals, which aren't counted, often outweigh it."]}, "run_times": {"this_property": ["r²SCAN single point with electric field gradients, 2 runs (10 atoms, spin-polarised): 35 s (1,176 k-points) and 55 s (2,400 k-points) on 16 vCPUs (AMD EPYC).", "r²SCAN single point (10 atoms, 512 k-points, spin-polarised): 1.7 min on 4 vCPUs (Intel Xeon).", "Together these used 31 vCPU-minutes."]}}